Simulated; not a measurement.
{"formula": "K4P2O6·4H2O", "space_group": "Cc", "property": "electric field gradients and quadrupole couplings", "method": {"name": "r²SCAN", "program": "dft", "known_error": "In our tests on 74 crystals, 83 quadrupole couplings of various elements lay typically 10% from the measured ones, and within 25% four times in five, though small ones can be far off."}, "notes": ["The gradients are for atoms at rest. Vzz is the tensor's principal value of largest size. A coupling is the size of eQVzz/h, for the isotope's tabulated quadrupole moment Q (Stone, IAEA, INDC(NDS)-0833, 2021). A site's number counts its element's sites in the structure's order.", "Our tests had no ²H. Where water or a CH₃, NH₃ or NH₄ group turns, a measured coupling is an average, and can be far smaller.", "The remaining notes are on the crystal's structure and ground state.", "The gap in r²SCAN is typically 20 to 30% too narrow, by our tests."], "caution": "Some of these results are doubtful; see the notes after them.", "structure": {"cell": {"a": 8.094, "b": 12.28, "c": 11.721, "beta": 92.13}, "sites": [["K", "4a", 0, 0.0326, 0], ["K", "4a", 0.0088, 0.3752, 0.0642], ["K", "4a", 0.2375, 0.387, 0.7418], ["K", "4a", 0.3688, 0.1938, 0.0368], ["H", "4a", 0.0543, 0.4633, 0.4099], ["H", "4a", 0.1242, 0.1734, 0.8315], ["H", "4a", 0.1442, 0.1961, 0.5091], ["H", "4a", 0.1813, 0.1608, 0.6365], ["H", "4a", 0.196, 0.3801, 0.3917], ["H", "4a", 0.3045, 0.3535, 0.219], ["H", "4a", 0.4577, 0.4213, 0.1933], ["H", "4a", 0.4697, 0.2583, 0.3596], ["P", "4a", 0.1419, 0.1703, 0.2897], ["P", "4a", 0.2857, 0.0194, 0.2854], ["O", "4a", 0.0162, 0.1592, 0.3838], ["O", "4a", 0.0637, 0.182, 0.1699], ["O", "4a", 0.0874, 0.2316, 0.8831], ["O", "4a", 0.1593, 0.0676, 0.7408], ["O", "4a", 0.1729, 0.4507, 0.4276], ["O", "4a", 0.1922, 0.2215, 0.5824], ["O", "4a", 0.2651, 0.2638, 0.3185], ["O", "4a", 0.3444, 0.0089, 0.9079], ["O", "4a", 0.3446, 0.4072, 0.1628], ["O", "4a", 0.4248, 0.0369, 0.2037]], "relaxed_in": "r²SCAN", "starting_structure": "a measured one from the Crystallography Open Database"}, "values": {"sites": {"K1": {"Vzz_1e21_V_per_m2": -2.33, "asymmetry": 0.68, "Vzz_axis": "at 88° to the line to its nearest atom, an H", "isotope": "39K", "quadrupole_coupling_size_MHz": 3.39, "highest_NQR_line_MHz": 1.82}, "K2": {"Vzz_1e21_V_per_m2": -2.12, "asymmetry": 0.36, "Vzz_axis": "at 46° to its shortest bond (to O)", "isotope": "39K", "quadrupole_coupling_size_MHz": 3.09, "highest_NQR_line_MHz": 1.58}, "K3": {"Vzz_1e21_V_per_m2": -1.52, "asymmetry": 0.53, "Vzz_axis": "towards a neighbouring O", "isotope": "39K", "quadrupole_coupling_size_MHz": 2.22, "highest_NQR_line_MHz": 1.16}, "K4": {"Vzz_1e21_V_per_m2": -1.19, "asymmetry": 0.96, "Vzz_axis": "at 41° to the line to its nearest atom, an H", "isotope": "39K", "quadrupole_coupling_size_MHz": 1.73, "highest_NQR_line_MHz": 0.989}, "H1": {"Vzz_1e21_V_per_m2": 3.13, "asymmetry": 0.14, "isotope": "2H", "quadrupole_coupling_size_MHz": 0.216, "highest_NQR_line_MHz": 0.17}, "H2": {"Vzz_1e21_V_per_m2": 3.02, "asymmetry": 0.12, "isotope": "2H", "quadrupole_coupling_size_MHz": 0.209, "highest_NQR_line_MHz": 0.163}, "H3": {"Vzz_1e21_V_per_m2": 3.39, "asymmetry": 0.1, "isotope": "2H", "quadrupole_coupling_size_MHz": 0.234, "highest_NQR_line_MHz": 0.181}, "H4": {"Vzz_1e21_V_per_m2": 3.15, "asymmetry": 0.12, "isotope": "2H", "quadrupole_coupling_size_MHz": 0.218, "highest_NQR_line_MHz": 0.17}, "H5": {"Vzz_1e21_V_per_m2": 3.28, "asymmetry": 0.14, "isotope": "2H", "quadrupole_coupling_size_MHz": 0.226, "highest_NQR_line_MHz": 0.178}, "H6": {"Vzz_1e21_V_per_m2": 2.84, "asymmetry": 0.15, "isotope": "2H", "quadrupole_coupling_size_MHz": 0.196, "highest_NQR_line_MHz": 0.155}, "H7": {"Vzz_1e21_V_per_m2": 3.17, "asymmetry": 0.15, "isotope": "2H", "quadrupole_coupling_size_MHz": 0.219, "highest_NQR_line_MHz": 0.172}, "H8": {"Vzz_1e21_V_per_m2": 3.05, "asymmetry": 0.14, "isotope": "2H", "quadrupole_coupling_size_MHz": 0.211, "highest_NQR_line_MHz": 0.166}, "P1": {"Vzz_1e21_V_per_m2": 1.47, "asymmetry": 0.27}, "P2": {"Vzz_1e21_V_per_m2": 1.95, "asymmetry": 0.35}, "O1": {"Vzz_1e21_V_per_m2": 7.04, "asymmetry": 0.08, "isotope": "17O", "quadrupole_coupling_size_MHz": 4.36, "highest_NQR_line_MHz": 1.31}, "O2": {"Vzz_1e21_V_per_m2": 6.93, "asymmetry": 0.11, "isotope": "17O", "quadrupole_coupling_size_MHz": 4.29, "highest_NQR_line_MHz": 1.28}, "O3": {"Vzz_1e21_V_per_m2": -12.5, "asymmetry": 0.84, "isotope": "17O", "quadrupole_coupling_size_MHz": 7.72, "highest_NQR_line_MHz": 2.1}, "O4": {"Vzz_1e21_V_per_m2": 7.76, "asymmetry": 0.17, "isotope": "17O", "quadrupole_coupling_size_MHz": 4.8, "highest_NQR_line_MHz": 1.43}, "O5": {"Vzz_1e21_V_per_m2": -12.8, "asymmetry": 0.82, "isotope": "17O", "quadrupole_coupling_size_MHz": 7.94, "highest_NQR_line_MHz": 2.16}, "O6": {"Vzz_1e21_V_per_m2": -12.7, "asymmetry": 0.89, "isotope": "17O", "quadrupole_coupling_size_MHz": 7.89, "highest_NQR_line_MHz": 2.12}, "O7": {"Vzz_1e21_V_per_m2": 7.56, "asymmetry": 0.31, "isotope": "17O", "quadrupole_coupling_size_MHz": 4.68, "highest_NQR_line_MHz": 1.38}, "O8": {"Vzz_1e21_V_per_m2": 7.06, "asymmetry": 0.25, "isotope": "17O", "quadrupole_coupling_size_MHz": 4.37, "highest_NQR_line_MHz": 1.29}, "O9": {"Vzz_1e21_V_per_m2": -12.3, "asymmetry": 0.82, "isotope": "17O", "quadrupole_coupling_size_MHz": 7.64, "highest_NQR_line_MHz": 2.08}, "O10": {"Vzz_1e21_V_per_m2": 7.19, "asymmetry": 0.23, "isotope": "17O", "quadrupole_coupling_size_MHz": 4.45, "highest_NQR_line_MHz": 1.32}}}, "ground_state": {"method": "r²SCAN", "program": "dft", "energy_above_hull_meV_per_atom": 37, "magnetic_order": "none"}, "notes_on_the_results": {"notes": ["Where the asymmetry is near 1, Vzz's sign and axis say little."]}, "run_times": {"this_property": ["r²SCAN single point with electric field gradients (48 atoms, 75 k-points): 27 s on 16 vCPUs (AMD EPYC)."]}}